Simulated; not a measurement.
{"formula": "LaTiPt2Zn", "space_group": "I-4m2", "property": "plasma frequency and Fermi velocity", "method": {"name": "r²SCAN", "program": "The DFT code and BoltzTraP2 26.3.1", "known_error": "In our tests on 28 metals, its plasma frequencies missed the measured ones by 13% in the median and were mostly too high, most of all in the magnets Fe and FeSn, at 1.7 and 2.6 times the measured."}, "notes": ["BoltzTraP2 interpolated the bands from 187 irreducible k-points. The sums over the Fermi surface are at 300 K, without spin–orbit coupling. The plasma frequency is Drude's, unscreened. All electrons are taken to have one mean free path λ, which isn't calculated. Correlations that make electrons heavier are left out.", "These are the figures of the magnetic order that is given, and can change much with that order."], "caution": "The crystal's structure or ground state is in some doubt; see the notes after the results.", "structure": {"cell": {"a": 4.067, "c": 11.988}, "sites": [["La", "2a", 0, 0, 0], ["Ti", "2c", 0, 0.5, 0.25], ["Pt", "4e", 0, 0, 0.3853], ["Zn", "2d", 0, 0.5, 0.75]], "relaxed_in": "r²SCAN", "starting_structure": "a calculated one from the Alexandria database"}, "values": {"plasma_frequency_eV": 3.29, "rms_fermi_velocity_1e5_m_per_s": 3.04, "resistivity_times_mean_free_path_1e-16_ohm_m2": 15.4, "lowest_plasma_frequency_eV": 2.17, "highest_plasma_frequency_eV": 3.73, "resistivity_times_mean_free_path_along_best_axis_1e-16_ohm_m2": 12.4, "resistivity_times_mean_free_path_along_worst_axis_1e-16_ohm_m2": 29.6, "spin_polarisation_of_current_percent": -16}, "ground_state": {"method": "r²SCAN", "program": "dft", "energy_above_hull_meV_per_atom": 52, "magnetic_order": "ferromagnetic"}, "notes_on_the_results": {"notes": ["The plasma frequency is 3.73 eV in the ab plane and 2.17 along c, with a root mean square of 3.29.", "The resistivity times λ is 12.4 × 10⁻¹⁶ Ω m² in the ab plane and 29.6 along c, with a harmonic mean of 15.4.", "The mean plasma frequency is 2.13 eV for the majority spin and 2.51 eV for the minority spin, which add in squares. In these sums the two spins have 0.53 and 0.36 states per eV and atom, with root-mean-square velocities of 2.55 and 3.65 × 10⁵ m/s. With one relaxation time, the current's spin polarisation is 16%, in favour of the minority spin.", "The remaining notes are on the crystal's structure and ground state.", "DFT often gives a metal weak moments that the real one lacks, so this one's may not be real."]}, "run_times": {"this_property": ["r²SCAN single point with band energies (5 atoms, 864 k-points, bands at 87 k-points, spin-polarised): 35 s on 4 vCPUs (AMD EPYC).", "r²SCAN single point with band energies, 2 runs (5 atoms, 864 k-points, spin-polarised): 17 s (bands at 187 k-points) and 20 s (bands at 320 k-points) on 16 vCPUs (AMD EPYC).", "BoltzTraP2, band interpolation and Boltzmann transport, 2 runs (5 atoms, 10 bands): 6 s (87 irreducible k-points) and 6 s (187 irreducible k-points) on 4 vCPUs (AMD EPYC).", "Together these used 13 vCPU-minutes."]}}